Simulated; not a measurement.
{"formula": "TlSrIn2Br5", "space_group": "Cmc2_1", "property": "electric field gradients and quadrupole couplings", "method": {"name": "r²SCAN+rVV10", "program": "dft", "known_error": "In our tests on 74 crystals, 83 quadrupole couplings of various elements lay typically 10% from the measured ones, and within 25% four times in five, though small ones can be far off."}, "notes": ["The gradients are for atoms at rest. Vzz is the tensor's principal value of largest size. A coupling is the size of eQVzz/h, for the isotope's tabulated quadrupole moment Q (Stone, IAEA, INDC(NDS)-0833, 2021). A site's number counts its element's sites in the structure's order.", "Spin–orbit coupling is left out, which can move the gradients at and beside Tl and In. In our tests it moved some heavy elements' by next to nothing, and Bi's in Bi₂Se₃ by over half.", "We haven't compared a gradient at Tl with measurement, so the known error doesn't cover it.", "The remaining notes are on the crystal's structure and ground state.", "Without spin–orbit coupling, the gap in r²SCAN+rVV10 of a halide of Tl or Pb is typically about 10% too narrow.", "With spin–orbit coupling a gap in r²SCAN+rVV10 is usually too narrow, so it needn't be nearer the real one than the gap without."], "caution": "Some of these results are doubtful; see the notes after them.", "values": {"sites": {"Tl": {"Vzz_1e21_V_per_m2": -9.55, "asymmetry": 0.77}, "Sr": {"Vzz_1e21_V_per_m2": -1.03, "asymmetry": 1.0, "isotope": "87Sr", "quadrupole_coupling_size_MHz": 7.6, "highest_NQR_line_MHz": 1.16}, "In1": {"Vzz_1e21_V_per_m2": 3.66, "asymmetry": 0.96, "isotope": "115In", "quadrupole_coupling_size_MHz": 68.3, "highest_NQR_line_MHz": 10.5}, "In2": {"Vzz_1e21_V_per_m2": 3.37, "asymmetry": 0.48, "isotope": "115In", "quadrupole_coupling_size_MHz": 62.8, "highest_NQR_line_MHz": 10.3}, "Br1": {"Vzz_1e21_V_per_m2": -8.92, "asymmetry": 0.1, "Vzz_axis": "towards a neighbouring Tl", "isotope": "79Br", "quadrupole_coupling_size_MHz": 66.6, "highest_NQR_line_MHz": 33.4}, "Br2": {"Vzz_1e21_V_per_m2": 1.59, "asymmetry": 0.38, "Vzz_axis": "at 17° to its shortest bond (to Sr)", "isotope": "79Br", "quadrupole_coupling_size_MHz": 11.9, "highest_NQR_line_MHz": 6.08}, "Br3": {"Vzz_1e21_V_per_m2": 1.76, "asymmetry": 0.67, "Vzz_axis": "along b (towards a neighbouring Tl)", "isotope": "79Br", "quadrupole_coupling_size_MHz": 13.2, "highest_NQR_line_MHz": 7.05}, "Br4": {"Vzz_1e21_V_per_m2": -3.72, "asymmetry": 0.24, "Vzz_axis": "at 55° to its shortest bond (to Sr)", "isotope": "79Br", "quadrupole_coupling_size_MHz": 27.8, "highest_NQR_line_MHz": 14.0}, "Br5": {"Vzz_1e21_V_per_m2": 7.74, "asymmetry": 0.73, "Vzz_axis": "at 74° to its shortest bond (to Sr)", "isotope": "79Br", "quadrupole_coupling_size_MHz": 57.8, "highest_NQR_line_MHz": 31.3}}}, "structure": {"cell": {"a": 4.401, "b": 19.533, "c": 15.616}, "sites": [["Tl", "4a", 0, 0.0504, 0], ["Sr", "4a", 0, 0.2591, 0.4103], ["In", "4a", 0, 0.3653, 0.1697], ["In", "4a", 0, 0.4237, 0.7797], ["Br", "4a", 0, 0.0238, 0.6843], ["Br", "4a", 0, 0.105, 0.4249], ["Br", "4a", 0, 0.214, 0.0393], ["Br", "4a", 0, 0.2511, 0.7751], ["Br", "4a", 0, 0.4114, 0.3638]], "relaxed_in": "r²SCAN+rVV10", "starting_structure": "a calculated one from the Alexandria database"}, "ground_state": {"method": "r²SCAN+rVV10", "program": "dft", "energy_above_hull_meV_per_atom": 96, "magnetic_order": "none"}, "notes_on_the_results": {"notes": ["By Löwdin's projections, Br1's p orbital along the axis of Vzz holds 1.84 electrons, and the two across it 1.75 each on average; Br4's p orbital along the axis of Vzz holds 1.83 electrons, and the two across it 1.79 each on average; Br5's p orbital along the axis of Vzz holds 1.73 electrons, and the two across it 1.81 each on average. These counts move charge from anions to cations, so they compare only between sites with like neighbours, and to about 0.03 electron. In our tests an imbalance of under 0.2 electron followed the gradient poorly.", "Where the asymmetry is near 1, Vzz's sign and axis say little.", "The remaining notes are on the crystal's structure and ground state.", "The crystal's relaxation moved far from the starting structure."]}, "run_times": {"this_property": ["r²SCAN+rVV10 single point with electric field gradients (18 atoms, 80 k-points): 23 s on 16 vCPUs (Intel Xeon).", "r²SCAN+rVV10 single point (18 atoms, 80 k-points): 29 s on 16 vCPUs (Intel Xeon).", "Together these used 14 vCPU-minutes."]}}